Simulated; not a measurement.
{"formula": "V5CrRu6", "space_group": "Cmmm", "property": "electric field gradients and quadrupole couplings", "method": {"name": "r²SCAN", "program": "dft", "known_error": "In our tests on 74 crystals, none a known magnet or with a U, 83 quadrupole couplings lay typically 10% from the measured ones, but small ones can be far off, and in four salts with nearly degenerate d orbitals Fe's Mössbauer splittings were mostly 1.6 to 3 times too large."}, "notes": ["The gradients are for atoms at rest. Vzz is the tensor's principal value of largest size. A coupling is the size of eQVzz/h, for the isotope's tabulated quadrupole moment Q (Stone, IAEA, INDC(NDS)-0833, 2021). A site's number counts its element's sites in the structure's order.", "The gradients are those of the magnetic state, whose order, uneven filling of the orbitals or slight distortion can give a site a gradient or an asymmetry that the structure's symmetry forbids. Where it makes a site's atoms differ, the largest is given. An NQR line leaves out the hyperfine field of that order, which would split it.", "The remaining notes are on the crystal's structure and ground state.", "r²SCAN puts the magnetic metals Cr, Fe and Co too low in energy beside many of their compounds, so one that has been made can seem unstable, most of all where that element is among its competing phases.", "r²SCAN can give a metal moments that are too large, or that the real one lacks, and can choose the wrong order."], "caution": "Some of these results are doubtful; see the notes after them.", "structure": {"cell": {"a": 4.249, "b": 12.683, "c": 5.984}, "sites": [["V", "2a", 0, 0, 0], ["V", "4i", 0, 0.334, 0], ["V", "4j", 0, 0.3387, 0.5], ["Cr", "2d", 0, 0, 0.5], ["Ru", "4l", 0, 0.5, 0.2447], ["Ru", "8n", 0, 0.1704, 0.2495]], "relaxed_in": "r²SCAN", "starting_structure": "a calculated one from the Alexandria database"}, "values": {"sites": {"V1": {"Vzz_1e21_V_per_m2": -1.33, "asymmetry": 0.41, "Vzz_axis": "along a", "isotope": "51V", "quadrupole_coupling_size_MHz": 1.67, "highest_NQR_line_MHz": 0.351}, "V2": {"Vzz_1e21_V_per_m2": 0.41, "asymmetry": 0.15, "Vzz_axis": "along a", "isotope": "51V", "quadrupole_coupling_size_MHz": 0.517, "highest_NQR_line_MHz": 0.11}, "V3": {"Vzz_1e21_V_per_m2": -0.45, "asymmetry": 0.75, "Vzz_axis": "along c", "isotope": "51V", "quadrupole_coupling_size_MHz": 0.561, "highest_NQR_line_MHz": 0.113}, "Cr": {"Vzz_1e21_V_per_m2": -0.74, "asymmetry": 0.69, "isotope": "53Cr", "quadrupole_coupling_size_MHz": 2.67, "highest_NQR_line_MHz": 1.44}, "Ru1": {"Vzz_1e21_V_per_m2": 2.09, "asymmetry": 0.0, "isotope": "101Ru", "quadrupole_coupling_size_MHz": 23.2, "highest_NQR_line_MHz": 6.97}, "Ru2": {"Vzz_1e21_V_per_m2": 0.43, "asymmetry": 0.71, "isotope": "101Ru", "quadrupole_coupling_size_MHz": 4.77, "highest_NQR_line_MHz": 1.33}}}, "ground_state": {"method": "r²SCAN", "program": "dft", "energy_above_hull_meV_per_atom": 27, "magnetic_order": "ferromagnetic"}, "notes_on_the_results": {"notes": ["By Löwdin's projections, V1's d orbitals hold 3.79 electrons, and dxy + dx²−y² − (dxz + dyz)/2 − dz² is −0.07, with z along the axis of Vzz; V2's d orbitals hold 3.80 electrons, and dxy + dx²−y² − (dxz + dyz)/2 − dz² is +0.01, with z along the axis of Vzz; V3's d orbitals hold 3.80 electrons, and dxy + dx²−y² − (dxz + dyz)/2 − dz² is −0.03, with z along the axis of Vzz. These counts move charge from anions to cations, so they compare only between sites with like neighbours, and to about 0.03 electron. A positive imbalance makes Vzz more positive, but uneven p orbitals, which aren't counted, often outweigh it.", "At Cr, Ru1 and Ru2, a coarser mesh of k-points may change the gradient by up to a quarter, or by 0.04 × 10²¹ V/m² where it is small."]}, "run_times": {"this_property": ["r²SCAN single point with electric field gradients, 2 runs (12 atoms, spin-polarised): 48 s (540 k-points) and 2.0 min (1,152 k-points) on 16 vCPUs (Intel Xeon).", "r²SCAN single point (12 atoms, 540 k-points, spin-polarised): 74 s on 16 vCPUs (Intel Xeon).", "Together these used 64 vCPU-minutes."]}}